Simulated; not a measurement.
{"property": "migration barrier of a dopant or an impurity", "host": "C", "host_structure": "diamond-cubic", "guest": "Fe", "defect": "interstitial Fe", "charge": 0, "unpaired_electrons": 2, "choice_of_charge": "A rough first look in r²SCAN tried the charges +3, +2, +1 and 0, and set aside +3, for which it had no lowest form that held its carriers. This one was taken as the lowest of the rest over part of the gap. It needn't be the stable one at a given Fermi level.", "definition": "The highest point of the lowest path that was found on which the guest can travel without end in at least one direction, counted from the defect's lowest form (a form is a relaxed local minimum), at a fixed charge and spin. As for diffusion in equilibrium, the path needn't pass through that form, though a guest that starts there has to get out of it first. The guest may take a host atom's site while that atom stays beside it (within 3.3 Å for the lowest form, unless the path has a lower one, and about 4.7 Å on the way, or 0.3 Å more in the larger cell). It leaves out the energy to form the defect, and any trapping at others.", "method": "Plane-wave PAW DFT in our DFT code, on the host's r²SCAN lattice, with the supercell fixed and all atoms free. Forms were relaxed from many starts and joined by climbing-image elastic bands, in r²SCAN at 420 eV, in 128 sites with one mean-value k-point. The search then went on from its low forms and hops in 432 sites with the Γ point. In all it took 141 relaxations and 149 bands in r²SCAN. r²SCAN's barrier is from single points on the deciding structures, at 520 eV with one mean-value k-point. HSE06's adds to each of those the change from r²SCAN to HSE06 in the 128-site cell, where both relaxed the forms and the bands. HSE06 had no search of its own. The number of unpaired electrons was held, and a path on which it changes could be lower. There is no zero-point, thermal, spin–orbit or added dispersion term.", "known_errors": "Against measured barriers of interstitials, r²SCAN missed 13 in covalent semiconductors, mostly silicon, by 0.11 eV on average (at worst 0.75 too low); 5 of H, Li and He in TiO₂, SnO₂ and In₂O₃ by 0.42 eV on average (at worst 1.15 too low); and 10 loosely measured ones, most in nitrides, by 0.43 eV on average (at worst 1.15 too low). HSE06 did about as well. None was of a halogen or in HfO₂, ZrO₂ or Al₂O₃, and a measured barrier can include trapping or be along a harder direction. The search can miss a lower form or path. A second one, with other random starts and twice the effort, moved 3 of 97 barriers by over 0.1 eV. VASP, on the same structures, came within 0.02 eV of 18 r²SCAN barriers of closed-shell defects in hosts with a gap, on average, and 0.11 at worst.", "migration_barrier_eV": {"r2SCAN": 1.11, "HSE06": 0.65}, "r2SCAN_barrier_is_for_travel": "in all three dimensions", "directions": {"about": "These are r²SCAN's as relaxed, and those by extent count from form A. Directions and planes are in the conventional cell, and stand for their equivalents, which together may span more dimensions than one path does. All but the lowest had a lighter search, and so are upper bounds.", "r2SCAN_barriers_by_extent_of_travel_eV": {"in all three dimensions": 1.13}}, "path": {"about": "Structures and energies here are r²SCAN's as relaxed, before the final single points, and energies count from form A. A letter stands for all of a form's copies by symmetry, and a hop may be taken either way. Up to five of the lowest forms are listed, with those on the path. Other atoms than those named may lie well off their sites.", "forms": {"A": {"r2SCAN_energy_eV": 0.0, "is": "Fe between the sites. Nearest to the guest are 10 C at 1.72 to 2.04 Å."}, "B": {"r2SCAN_energy_eV": 0.09, "is": "Fe between the sites. Nearest to the guest are 10 C at 1.75 to 2.01 Å."}, "C": {"r2SCAN_energy_eV": 0.8, "is": "Fe on a site of C, with a displaced C atom 1.6 Å from it. Nearest to the guest are 5 C at 1.65 to 1.88 Å."}, "D": {"r2SCAN_energy_eV": 1.07, "is": "Fe on a site of C, with a displaced C atom 2.6 Å from it. Nearest to the guest are 4 C at 1.75 to 1.83 Å and 1 C at 2.05 Å."}}, "hops": [{"hop": 1, "between": ["A", "A"], "largest_moves": "Fe by 1.4 Å", "r2SCAN_energies_along_it_eV": [0.0, 0.1, 1.13, 0.41, 0.13, 0.0], "is_the_highest": true, "its_moments_or_occupations_change_on_the_way": true}], "a_sequence_of_hops_that_repeats": [1], "at_the_highest_saddle": "Nearest to the guest are 6 C at 1.76 to 1.79 Å."}, "other_spins_with_energies_over_this_lowest_form": [{"unpaired_electrons": 0, "is_a_closed_shell": true, "lowest_form_eV": {"r2SCAN_in_the_smaller_cell": 0.29}, "top_of_its_path_eV": {"r2SCAN_in_the_smaller_cell": 1.41}}], "r2SCAN_as_relaxed_by_sites_in_the_supercell_eV": {"128": 1.14, "432": 1.13, "128, for the larger cell's form and saddle": 1.14}, "structures": {"about": "The cells are the host's r²SCAN ones. The atoms are those within 4.5 Å of the guest, in Å from it, as r²SCAN relaxed them. The saddle needn't lie beside the lowest form.", "space_group": "Fd-3m (227)", "conventional_cell_ang": [[3.56, 0.0, 0.0], [0.0, 3.56, 0.0], [0.0, 0.0, 3.56]], "supercell_ang": [[0.0, 10.68, 10.68], [10.68, 0.0, 10.68], [10.68, 10.68, 0.0]], "lowest_form": ["Fe 0.00 0.00 0.00", "C -0.77 -1.09 1.09", "C 1.15 1.20 0.64", "C 1.15 -0.64 -1.20", "C -0.89 1.14 -1.14", "C -1.80 0.27 -0.27", "C -0.01 -0.09 1.84", "C -0.01 -1.84 0.09", "C 2.00 0.20 -0.20", "C 0.13 2.03 -0.17", "C 0.13 0.17 -2.03", "C -0.81 0.97 2.56", "C -0.81 -2.56 -0.97", "C -2.59 1.04 0.74", "C -2.59 -0.74 -1.04", "C 1.01 -0.80 2.60", "C 1.01 -2.60 0.80", "C 2.78 -0.75 0.75", "C -1.67 1.89 1.64", "C -1.67 -1.64 -1.89", "C 1.89 -1.66 1.66", "C -0.78 2.82 0.75", "C -0.78 -0.75 -2.82", "C -1.81 -1.75 1.75", "C 1.91 1.94 1.65", "C 1.91 -1.65 -1.94", "C 1.00 2.86 -1.07", "C 1.00 1.07 -2.86", "C 2.84 1.07 -1.07", "C -1.71 1.99 -1.99", "C 1.90 1.95 -1.95", "C -2.62 -0.78 2.58", "C -2.62 -2.58 0.78", "C -0.82 -2.61 2.61", "C -3.47 0.13 1.65", "C -3.47 -1.65 -0.13", "C -1.71 0.12 3.46", "C -1.71 -3.46 -0.12", "C 0.10 -1.69 3.48", "C 0.10 -3.48 1.69", "C 2.77 1.02 2.54", "C 2.77 -2.54 -1.02", "C 0.99 2.80 2.53", "C 0.99 -2.54 -2.80", "C 0.10 1.89 3.42", "C 0.10 -3.42 -1.89", "C 1.89 0.12 3.44", "C 1.89 -3.44 -0.12", "C -2.59 2.83 -1.04", "C -2.59 1.04 -2.83", "C -3.48 1.94 -0.14", "C -3.48 0.14 -1.94", "C 3.66 0.14 1.64", "C 3.66 -1.64 -0.14", "C 2.80 2.83 0.75", "C 2.80 -0.75 -2.83", "C 0.10 3.70 1.65", "C 0.10 -1.65 -3.70", "C -1.69 3.71 -0.14", "C -1.69 0.14 -3.71", "C -0.80 2.85 -2.85", "C 3.69 1.94 -0.15", "C 3.69 0.15 -1.94", "C 1.89 3.72 -0.15", "C 1.89 0.15 -3.72", "C 0.10 3.73 -1.94", "C 0.10 1.94 -3.73", "C -0.80 -0.77 4.34", "C -0.80 -4.34 0.77", "C -4.36 -0.76 0.76"], "highest_saddle": ["Fe 0.00 0.00 0.00", "C 0.36 -1.58 0.68", "C -0.36 -0.68 1.59", "C 1.58 -0.35 -0.72", "C -1.58 0.72 0.35", "C 0.68 0.39 -1.60", "C -0.68 1.61 -0.39", "C -1.31 -1.30 -1.33", "C 1.31 1.33 1.30", "C -2.28 -0.37 -0.48", "C 2.28 0.48 0.37", "C -0.46 -2.29 -0.39", "C 0.46 0.40 2.29", "C -0.38 -0.45 -2.31", "C 0.38 2.31 0.45", "C 1.39 -2.29 1.37", "C -1.39 -1.37 2.29", "C 2.30 -1.38 -1.40", "C -2.30 1.40 1.38", "C -1.38 2.32 -1.41", "C 1.38 1.41 -2.32", "C -3.12 -1.30 0.44", "C 3.12 -0.44 1.30", "C 0.45 -3.11 -1.33", "C -0.45 1.33 3.11", "C -2.24 -2.22 1.34", "C 2.24 -1.34 2.22", "C -1.32 0.47 -3.14", "C 1.32 3.14 -0.47", "C 1.35 -2.23 -2.25", "C -1.35 2.25 2.23", "C -1.37 -3.15 0.45", "C 1.37 -0.45 3.15", "C -2.23 1.37 -2.26", "C 2.23 2.26 -1.37", "C -3.15 0.48 -1.38", "C 3.15 1.38 -0.48", "C 0.46 -1.35 -3.17", "C -0.46 3.17 1.35", "C -2.21 -2.20 -2.23", "C 2.21 2.23 2.20", "C 2.25 -3.13 0.44", "C -2.25 -0.44 3.13", "C 3.14 -2.24 -0.47", "C -3.14 0.47 2.24", "C 0.46 -3.16 2.26", "C -0.46 -2.26 3.16", "C 0.45 2.27 -3.16", "C -0.45 3.16 -2.27", "C 3.17 -0.44 -2.29", "C -3.17 2.29 0.44", "C 2.27 0.47 -3.19", "C -2.27 3.19 -0.47", "C 1.34 -4.00 -0.45", "C -1.34 0.45 4.00", "C -4.01 -0.42 1.33", "C 4.01 -1.33 0.42", "C -0.45 -4.02 1.34", "C 0.45 -1.34 4.02", "C -4.03 1.37 -0.46", "C 4.03 0.46 -1.37", "C -0.44 1.36 -4.03", "C 0.44 4.03 -1.36", "C 1.35 -0.43 -4.05", "C -1.35 4.05 0.43"]}, "warnings_in_any_run_including_those_set_aside": {"cutoff_below_recommended": "The cutoff of 420 eV is below the recommended 500 eV.", "changed_orbitals": "An atom's p, d or f electrons moved to other orbitals or atoms between two SCF runs.", "changed_spin": "The magnetic moment of an atom or the cell changed by 0.9 Bohr magnetons between two SCF runs.", "lost_moment": "An atom or the cell lost its initial magnetic moment.", "neb_electronic_states": "The barrier may be based on energies from two different electronic states.", "neb_end_point": "The last end point is at least 0.024 eV higher than another geometry on the same side of the energy maximum, so the barrier from this end point is underestimated."}, "run_times": ["a first look at one charge, with several r²SCAN relaxations side by side, in our DFT code (129 atoms): 206 s on 16 vCPUs (AMD EPYC).", "a stretch of the search, which is many r²SCAN relaxations and elastic bands, in our DFT code, 6 runs (129 to 433 atoms): 2,542 to 8,186 s each on 16 vCPUs (AMD EPYC).", "r²SCAN single point, in our DFT code, 6 runs (129 atoms): 9 to 18 s each on 16 vCPUs (AMD EPYC).", "r²SCAN single point, at the higher cutoff and on the finer mesh, in our DFT code, 3 runs (433 atoms): 107 to 166 s each on 16 vCPUs (AMD EPYC).", "relaxations in r²SCAN and then in HSE06, in our DFT code, 2 runs (129 atoms): 130 to 151 s each on 16 vCPUs (AMD EPYC).", "elastic bands in r²SCAN and then in HSE06, with their ends' relaxations, in our DFT code (129 atoms): 2,361 s on 16 vCPUs (AMD EPYC).", "HSE06 single point, in our DFT code (129 atoms): 100 s on 16 vCPUs (AMD EPYC)."]}